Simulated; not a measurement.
{"formula": "Ga2TeS4", "space_group": "I4/m", "property": "core-level shift in X-ray photoemission", "of": {"line": "Ga 2p", "reference": "gallium, in space group 64"}, "method": {"name": "r²SCAN without spin–orbit coupling, with a core electron taken out of one atom in a supercell of 28 atoms, and the valence electrons relaxed (ΔSCF). Our own script subtracts the reference crystal's result", "program": "VASP 6.6.1, with our DFT code and pydefect 0.10.1 for a charged supercell's images", "known_error": "In our tests on 31 lines of mostly covalent crystals with a gap and no oxygen or halogen, it missed the measured shifts by 0.3 eV on average, usually too high, and by about 0.9 in diamond, AlN and ZnS, while in ionic oxides most shifts were about 1 eV too high."}, "notes": ["The hole leaves the supercell charged. The screening part includes a correction of +0.33 eV for its periodic images, with the electrons' permittivity of 5.8 to 8.0 that our DFT code gives in r²SCAN.", "Counted from the valence band's top, as the known error's measurements of such crystals are too, a shift tells as much of that top as of the atom's charge. Counted from the Fermi level, as most spectra are, the line would lie higher by up to that top's real distance from the conduction band. The top is r²SCAN's, whose error differs between kinds of state, so a small shift between two crystals with unlike tops may be the functional's.", "A positive shift is a higher binding energy than the reference's. The initial-state part is from the level's depth in the ground state, and the screening part is positive where the hole is screened less well than in the reference. Satellites, vibrations and surfaces are left out.", "The level's depth is from the crystal's own cell, and the screening part from two runs of the supercell with the same settings, with the hole and without. There the hole's atom is a species of its own, and the others may have softer PAW files.", "The reference was calculated at its measured structure.", "The remaining notes are on the crystal's structure and ground state.", "The gap in r²SCAN+rVV10 is typically 20 to 30% too narrow, by our tests."], "values": {"binding_energy_from_the_valence_band_top_eV": 1116.88, "binding_energy_shift_eV": 0.48, "initial_state_part_eV": -0.48, "screening_part_eV": 0.96, "counted_from": "the valence band's top", "reference_counted_from": "the Fermi level"}, "structure": {"cell": {"a": 7.246, "c": 6.138}, "sites": [["Ga", "4d", 0, 0.5, 0.25], ["Te", "2a", 0, 0, 0], ["S", "8h", 0.1662, 0.333, 0]], "relaxed_in": "r²SCAN+rVV10", "starting_structure": "a calculated one from the Alexandria database"}, "ground_state": {"method": "r²SCAN+rVV10", "program": "our DFT code", "energy_above_hull_meV_per_atom": 8, "magnetic_order": "none"}, "run_times": {"this_property": ["Our DFT code, r²SCAN DFPT permittivity and Born charges with their ground state (7 atoms, 108 k-points, further k-points of its own for the field's response): 9 s on 16 vCPUs (AMD EPYC).", "pydefect, image-charge correction: 2 s on 4 vCPUs (AMD EPYC).", "Its runs, timed or not, include those on its reference."]}}